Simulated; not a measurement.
{"formula": "LaRhIrO6", "space_group": "P-31c", "property": "electric field gradients and quadrupole couplings", "method": {"name": "r²SCAN", "program": "dft", "known_error": "These runs use the DFT code's usual PAW data, as the ground state did."}, "notes": ["The gradients are for atoms at rest. Vzz is the tensor's principal value of largest size. A coupling is the size of eQVzz/h, for the isotope's tabulated quadrupole moment Q (Stone, IAEA, INDC(NDS)-0833, 2021).", "Spin–orbit coupling is left out, which can move the gradients at and beside Ir. In our tests it moved some heavy elements' by next to nothing, and Bi's in Bi₂Se₃ by over half.", "The gradients are those of the magnetic state, whose order, uneven filling of the orbitals or slight distortion can give a site a gradient or an asymmetry that the structure's symmetry forbids. Where it makes a site's atoms differ, the largest is given. An NQR line leaves out the hyperfine field of that order, which would split it.", "The gradient at Ir depends on how its open d shell is filled, which spin–orbit coupling, left out here, can change. In our tests on four salts of Fe with nearly degenerate d orbitals, the splittings were mostly 1.6 to 3 times too large.", "The remaining notes are on the crystal's structure and ground state.", "The magnetic orders were compared without spin–orbit coupling, which is strong on Rh and Ir, and can change which is lowest.", "r²SCAN can choose the wrong magnetic order, or give one to a crystal that really has none."], "caution": "Some of these results are doubtful; see the notes after them.", "values": {"sites": {"La": {"Vzz_1e21_V_per_m2": -7.8, "asymmetry": 0.0, "isotope": "139La", "quadrupole_coupling_size_MHz": 38.9, "highest_NQR_line_MHz": 8.33}, "Rh": {"Vzz_1e21_V_per_m2": -0.42, "asymmetry": 0.0}, "Ir": {"Vzz_1e21_V_per_m2": 8.9, "asymmetry": 0.0, "Vzz_axis": "along c", "isotope": "191Ir", "quadrupole_coupling_size_MHz": 176, "highest_NQR_line_MHz": 87.8}, "O": {"Vzz_1e21_V_per_m2": -6.1, "asymmetry": 0.8, "isotope": "17O", "quadrupole_coupling_size_MHz": 3.77, "highest_NQR_line_MHz": 1.03}}}, "structure": {"cell": {"a": 5.223, "c": 10.284}, "sites": [["La", "2b", 0, 0, 0], ["Rh", "2c", "1/3", "2/3", 0.25], ["Ir", "2d", "2/3", "1/3", 0.25], ["O", "12i", 0.007, 0.3706, 0.6461]], "relaxed_in": "r²SCAN", "starting_structure": "a calculated one from the Alexandria database"}, "ground_state": {"method": "r²SCAN", "program": "dft", "energy_above_hull_meV_per_atom": 47, "magnetic_order": "antiferromagnetic"}, "notes_on_the_results": {"notes": ["By Löwdin's projections in the DFT code, Ir's d orbitals hold 6.71 electrons, and dxy + dx²−y² − (dxz + dyz)/2 − dz² is 0.00, with z along the axis of Vzz. These counts move charge from anions to cations, so they compare only between sites with like neighbours, and to about 0.03 electron. A positive imbalance makes Vzz more positive, but uneven p orbitals, which aren't counted, often outweigh it.", "The gradient at Ir is less sure than the known error says.", "Where the asymmetry is near 1, Vzz's sign and axis say little.", "The remaining notes are on the crystal's structure and ground state.", "Without a U, the gap in r²SCAN of a compound with moments on an open d shell can be several times too narrow."]}, "run_times": {"this_property": ["r²SCAN single point with electric field gradients (18 atoms, 196 k-points, spin-polarised): 86 s on 4 vCPUs (Intel Xeon).", "r²SCAN single point (18 atoms, 196 k-points, spin-polarised): 27 s on 16 vCPUs (AMD EPYC).", "Together these used 13 vCPU-minutes."]}}